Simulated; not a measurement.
{"formula": "AgBi2Se3Cl", "space_group": "P2_1/m", "property": "point defect", "of": {"defect": "Er on Bi's site", "site": ["Bi", "2e", 0.1912, 0.25, 0.9329]}, "method": {"name": "r²SCAN+rVV10 supercell at one k-point, searched from several starting structures in PBEsol, corrected for its size, and set against HSE06's band edges, with the 4f electrons of Er held in the core, as many as Er³⁺ has", "program": "VASP 6.6.1, with our DFT code for the band edges and the permittivity, and pydefect 0.10.1 for the correction", "known_error": "This sort of defect wasn't checked systematically, but donors' levels deeper than 0.1 eV were 0.4 eV from measured ones on average, and anion vacancies' 0.6 eV; any level at which the 4f shell of Er gains or loses an electron is missing, and so is any charge that needs one; formation energies were 0.5 eV off for Schottky and Frenkel pairs, nearly all in halides, and a like calculation of neutral oxygen vacancies was 0.8 eV off."}, "notes": ["Charges from +2 to −2 were calculated, in a supercell of 56 atoms whose images lie 11.5 Å apart. There, at one mean-value k-point, away from Γ, VASP relaxed 16 defect structures with PBEsol, and then, with r²SCAN+rVV10, the best at each charge that the defect held. A relaxation stops, often at its first step in the second functional, once it is predicted to gain under 4 meV more in the first or 8 meV in the second, and that gain is counted. One that runs out of steps may have up to 50 meV left. The size correction (after Kumagai and Oba) uses a static permittivity of 21 to 115 by axis. Of two sites it is on the one that is lowest at a charge of 0, by 0.45 eV in PBEsol. Its other charges were started only there, and on another site its levels may differ.", "The 4f electrons of Er are held in the core, so any band edge, level or trapping that they would bring is left out.", "Cl₂ is taken as no richer than at 1000 K and 1 bar, and all else is at 0 K.", "An electron that might trap itself beside it wasn't sought. Only the nearest neighbours are listed, so longer bonds may be left out.", "The remaining notes are on the crystal's structure and ground state.", "r²SCAN+rVV10 puts Cu's and Ag's filled d levels too high, so such a compound's gap is typically 0.6 to 1.1 eV too narrow, and can close.", "With spin–orbit coupling a gap in r²SCAN+rVV10 is usually too narrow, so it needn't be nearer the real one than the gap without."], "values": {"host_band_gap_eV": 1.1, "stable_charges": [0], "transition_levels": [], "formation_energy_with_fermi_level_at_valence_band_top_eV": {"0": 0.87}, "formation_energy_with_fermi_level_in_mid_gap_eV": 0.87, "growth_for_these_energies": {"favours_the_defect": "most", "chemical_potentials_from_elements_at_0_K_eV": {"Er": -6.62, "Bi": -1.1}, "in_equilibrium_with": ["solid AgBiSe₂ from the Materials Project", "solid Bi₂Se₃ from the Materials Project", "solid ErCl₃ (structure by analogy)"]}}, "structure": {"cell": {"a": 8.025, "b": 4.105, "c": 11.145, "beta": 104.13}, "sites": [["Ag", "2e", 0.0488, 0.25, 0.4136], ["Bi", "2e", 0.1912, 0.25, 0.9329], ["Bi", "2e", 0.5334, 0.25, 0.3425], ["Se", "2e", 0.0458, 0.25, 0.151], ["Se", "2e", 0.2024, 0.25, 0.6649], ["Se", "2e", 0.69, 0.25, 0.5884], ["Cl", "2e", 0.5948, 0.25, 0.9021]], "relaxed_in": "r²SCAN+rVV10", "starting_structure": "a measured one from the Crystallography Open Database"}, "ground_state": {"method": "r²SCAN+rVV10", "program": "our DFT code", "energy_above_hull_meV_per_atom": 0, "magnetic_order": "none"}, "notes_on_the_results": {"notes": ["Aligned by the mean electrostatic potential, HSE06's valence-band top lies 0.28 eV below r²SCAN+rVV10's, and its conduction-band bottom 0.13 eV above r²SCAN+rVV10's, whose gap is 0.69 eV with the supercell's settings. These values leave out spin–orbit coupling, which narrows the ground state's gap by 0.23 eV. Unless it is said below, a deep level stays put while those edges move, so its depth changes by that edge's shift.", "The defect is neutral at every Fermi level, with no level in the gap.", "At a charge of 0, it has 3 Cl at 2.64 to 2.76 Å and 4 Se at 2.94 to 3.02 Å, where Bi had 4 Se at 2.80 to 3.01 Å and 3 Cl at 3.00 to 3.34 Å, and lies 0.4 Å off the site."]}, "run_times": {"this_property": ["Our DFT code, r²SCAN single point (14 atoms, 30 k-points): 15 s on 4 vCPUs (AMD EPYC).", "Our DFT code, r²SCAN single point (14 atoms, 120 k-points): 10 s on 16 vCPUs (AMD EPYC).", "Our DFT code, r²SCAN single point with band energies, 2 runs (14 atoms, 70 k-points): 16 s (bands at 79 k-points) and 20 s (bands at 134 k-points) on 16 vCPUs (AMD EPYC).", "Our DFT code, r²SCAN single point with band energies, 3 runs (14 atoms, 70 k-points): from 20 s (bands at 5 k-points) to 22 s (bands at 10 k-points) on 4 vCPUs (AMD EPYC), summing to 63 s.", "Our DFT code, HSE06 single point with band energies (14 atoms, 48 k-points, bands at 6 k-points): 5.1 min on 16 vCPUs (AMD EPYC).", "Our DFT code, HSE06 single point (14 atoms, 48 k-points): 3.6 min on 16 vCPUs (AMD EPYC).", "Our DFT code, r²SCAN single point with band energies (14 atoms, 70 k-points, bands at 4 k-points): 19 s on 4 vCPUs (AMD EPYC).", "Our DFT code, r²SCAN DFPT Γ-point phonons, permittivity and Born charges with their ground state (14 atoms, 70 k-points, 270-point k-mesh for the density and further k-points of its own for the field's response): 5.3 min on 16 vCPUs (AMD EPYC).", "Our DFT code, r²SCAN DFPT Γ-point phonons with their ground state (14 atoms, 240 k-points): 2.6 min on 16 vCPUs (AMD EPYC).", "pydefect, finite-size charge corrections, 12 runs: 2 to 4 s each on 4 vCPUs, summing to 37 s.", "Its runs, timed or not, include those on the perfect crystal, and any on an element, but not those behind its hull of competing phases."]}}